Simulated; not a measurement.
{"formula": "Y2Rh3Al9", "space_group": "Cmcm", "property": "relaxed structure and formation energy", "method": {"name": "r²SCAN", "program": "dft", "known_error": "On alloys and other crystals with few anions or none in our tests, it missed measured formation enthalpies by 0.05 eV per atom and volumes by 1.5% on average. Its competing phases and elements may have used any of our builds. Put on one zero, their energies agreed within 0.13 meV per atom in nine of ten, but about one magnetic run in fifty ended in another state."}, "notes": ["A learned potential took the relaxation's first steps, and DFT finished it. No distortion of lower symmetry was looked for, except any that an order of spins or orbitals brings, so the crystal may be unstable against one.", "The hull is built from a list of measured and predicted phases of these elements, in the same method. Most of those were relaxed by a learned potential and then loosely by DFT, which in a few left the potential's cell as it was.", "In our tests the cohesive energies of 22 transition metals missed by 0.4 eV per atom on average, and a compound carries its elements' errors in proportion.", "The states at the Fermi level are averaged over about 0.1 eV.", "A label such as Rh1 counts that element's sites, in the structure's order.", "The formation energy is relative to hcp Y (ferromagnetic in r²SCAN, unlike the real metal; the moments lower that metal by about 40 meV per Y atom), fcc Rh and fcc Al.", "Our list of phases has no other structure of this formula, so none was compared.", "The relaxed crystal is itself among the listed phases, one from the Materials Project."], "values": {"formation_energy_eV_per_atom": -0.894, "energy_above_hull_meV_per_atom": 0, "cohesive_energy_eV_per_atom": 4.96, "band_gap_eV": 0.0, "states_at_fermi_level_per_eV_per_atom": 0.33, "unenhanced_sommerfeld_coefficient_mJ_per_K2_per_mol_of_atoms": 0.78, "density_g_per_cm3": 5.23, "volume_Å3_per_atom": 16.55, "magnetic_order": "none", "dimensions_of_bonding": 3, "is_polar": false, "nearest_neighbours_Å": {"Rh–Al": 2.54, "Y–Al": 3.03}, "neighbours": {"Y": "11 Al at 3.03 to 3.15 Å and 6 Rh (2 at 3.39, 2 at 3.44 and 2 at 3.46 Å)", "Rh1": "8 Al (4 at 2.56 and 4 at 2.61 Å) and 4 Y at 3.39 Å", "Rh2": "8 Al at 2.54 to 2.61 Å", "Al1 and Al3": "2 Rh at 2.55 to 2.56 Å, 6 Al at 2.72 to 2.89 Å and 2 Y at 3.03 to 3.15 Å", "Al2": "3 Rh (1 at 2.56 and 2 at 2.60 Å), 5 Al (1 at 2.67, 2 at 2.75 and 2 at 2.89 Å) and 2 Y at 3.10 Å", "Al4": "3 Rh (1 at 2.54 and 2 at 2.61 Å), 5 Al at 2.74 to 2.91 Å and 3 Y (2 at 3.04 and 1 at 3.06 Å)"}, "lowest_mixture_of_other_formulas": [{"formula": "YAl2", "space_group": "Fd-3m", "share_of_atoms": 0.429, "formation_energy_eV_per_atom": -0.581, "structure_is_from": "the Materials Project"}, {"formula": "Rh2Al5", "space_group": "P6_3/mmc", "share_of_atoms": 0.333, "formation_energy_eV_per_atom": -0.797, "structure_is_from": "the Materials Project"}, {"formula": "RhAl", "space_group": "Pm-3m", "share_of_atoms": 0.238, "formation_energy_eV_per_atom": -1.167, "structure_is_from": "the Materials Project"}], "energy_above_that_mixture_meV_per_atom": -101}, "structure": {"cell": {"a": 12.96, "b": 7.582, "c": 9.431}, "sites": [["Y", "8g", 0.161, 0.167, 0.25], ["Rh", "4a", 0, 0, 0], ["Rh", "8e", 0.3279, 0, 0], ["Al", "4c", 0, 0.87, 0.25], ["Al", "8f", 0, 0.3333, 0.0463], ["Al", "8g", 0.1048, 0.5553, 0.25], ["Al", "16h", 0.1672, 0.1685, 0.5742]], "relaxed_in": "r²SCAN", "before_relaxation": {"source": "a calculated one from the Materials Project", "space_group": "Cmcm", "cell": {"a": 12.95, "b": 7.578, "c": 9.434}, "sites": [["Y", "8g", 0.1611, 0.1668, 0.25], ["Rh", "4a", 0, 0, 0], ["Rh", "8e", 0.3279, 0, 0], ["Al", "4c", 0, 0.8698, 0.25], ["Al", "8f", 0, 0.3334, 0.0466], ["Al", "8g", 0.1046, 0.5553, 0.25], ["Al", "16h", 0.1671, 0.1686, 0.5741]]}}, "notes_on_the_results": {"notes": ["No lower state came from starting with parallel or opposed spins."]}, "run_times": {"relaxation_and_ground_state": ["The learned potential PET-MAD, first guess at the structure, which DFT may not use (28 atoms): 11 s on 4 vCPUs (AMD EPYC).", "r²SCAN single point (28 atoms, 3×3×3 k-mesh, spin-polarised): 34 s on 4 vCPUs (AMD EPYC).", "r²SCAN single point, 10 runs: from 8 s (28 atoms, 72 k-points, light settings) to 23 s (56 atoms, 36 k-points, spin-polarised, light settings) on 16 vCPUs (AMD EPYC), summing to 2.6 min.", "r²SCAN relaxation (28 atoms, 96 k-points, 5 steps): 17 s on 16 vCPUs (AMD EPYC).", "r²SCAN single point with band energies (28 atoms, 96 k-points, bands at 106 k-points): 22 s on 16 vCPUs (AMD EPYC).", "Together these used 55 vCPU-minutes."]}}